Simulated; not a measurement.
{"formula": "Cr(SO4)2", "space_group": "C2/m", "property": "shifts of the vibrations at Γ with pressure", "method": {"name": "harmonic modes at Γ, from force constants by displacements in r²SCAN+U+rVV10, in cells with 2% less and more volume, with the shape and atoms relaxed, in the same magnetic order", "program": "The DFT code, with our own scripts for the modes and their slopes", "known_error": "In our only test on a metal, Sb, the slope was nearly twice the measured one, while in 14 insulators without moments, half of 62 measured slopes, all under 10 cm⁻¹ per GPa, were met within 0.4."}, "notes": ["A Grüneisen parameter is −d ln ν/d ln V, and a slope is that times the frequency over the bulk modulus, both at zero pressure and 0 K.", "In our tests, two codes' Grüneisen parameters differed by up to 0.15 for lines above 170 cm⁻¹, and mostly by up to 0.4 for those from 90 to 150, and none under 90 was compared. For a line near 90 cm⁻¹ that pressure softens fast, they were −5.9 and −4.4.", "In our tests on 20 non-magnetic metals in r²SCAN, 1.5 times the k-points along each axis changed the highest line's Grüneisen parameter by 3% or less in 18, and by 10 and 14% in the other two.", "The cell's angles change too, so the axes' changes needn't add up to the volume's.", "The k-points can move a metal's low modes far: in our tests a denser mesh raised one by half in one metal, and made a large imaginary one real in another.", "Wavevectors q are in the reciprocal axes of the conventional cell.", "The remaining notes are on the crystal's structure and ground state.", "r²SCAN+U+rVV10 can choose the wrong magnetic order, or give one to a crystal that really has none."], "caution": "Some of these results are doubtful; see the notes after them.", "values": {"highest_mode_slope_cm-1_per_GPa": 174.9, "highest_mode_gruneisen_parameter": 1.96, "least_gruneisen_parameter_of_modes_from_50_cm-1": 0.04, "modes": [{"frequency_cm-1": 76, "symmetry": "Bg", "allowed_in": "Raman", "gruneisen_parameter": 4.0, "slope_cm-1_per_GPa": 16.9, "kinetic_energy_and_motion": "O 73%, S 27%; shifts SO₄ groups"}, {"frequency_cm-1": 111, "symmetry": "Au", "allowed_in": "infrared", "gruneisen_parameter": 0.9, "slope_cm-1_per_GPa": 5.5, "kinetic_energy_and_motion": "O 85%; turns SO₄ groups"}, {"frequency_cm-1": 146, "symmetry": "Ag", "allowed_in": "Raman", "gruneisen_parameter": 0.5, "slope_cm-1_per_GPa": 4.2, "kinetic_energy_and_motion": "O 84%, S 16%; turns SO₄ groups"}, {"frequency_cm-1": 206, "symmetry": "Ag", "allowed_in": "Raman", "gruneisen_parameter": 0.65, "slope_cm-1_per_GPa": 7.5, "kinetic_energy_and_motion": "O 83%, S 17%; shifts SO₄ groups"}, {"frequency_cm-1": 224, "symmetry": "Au", "allowed_in": "infrared", "gruneisen_parameter": 0.28, "slope_cm-1_per_GPa": 3.5, "kinetic_energy_and_motion": "O 64%, Cr 33%; turns SO₄ groups"}, {"frequency_cm-1": 230, "symmetry": "Bg", "allowed_in": "Raman", "gruneisen_parameter": 0.27, "slope_cm-1_per_GPa": 3.5, "kinetic_energy_and_motion": "O 99%; turns SO₄ groups"}, {"frequency_cm-1": 241, "symmetry": "Bu", "allowed_in": "infrared", "gruneisen_parameter": 0.39, "slope_cm-1_per_GPa": 5.3, "kinetic_energy_and_motion": "O 95%; turns SO₄ groups"}, {"frequency_cm-1": 277, "symmetry": "Ag", "allowed_in": "Raman", "gruneisen_parameter": 0.37, "slope_cm-1_per_GPa": 5.8, "kinetic_energy_and_motion": "O 66%, S 34%; shifts SO₄ groups"}, {"frequency_cm-1": 311, "symmetry": "Bu", "allowed_in": "infrared", "gruneisen_parameter": 0.25, "slope_cm-1_per_GPa": 4.4, "kinetic_energy_and_motion": "Cr 66%, O 30%"}, {"frequency_cm-1": 337, "symmetry": "Au", "allowed_in": "infrared", "gruneisen_parameter": 0.38, "slope_cm-1_per_GPa": 7.2, "kinetic_energy_and_motion": "O 51%, S 27%, Cr 22%"}, {"frequency_cm-1": 346, "symmetry": "Bg", "allowed_in": "Raman", "gruneisen_parameter": 0.17, "slope_cm-1_per_GPa": 3.2, "kinetic_energy_and_motion": "O 93%; bends SO₄ groups"}, {"frequency_cm-1": 404, "symmetry": "Au", "allowed_in": "infrared", "gruneisen_parameter": 0.15, "slope_cm-1_per_GPa": 3.4, "kinetic_energy_and_motion": "O 98%; bends SO₄ groups"}, {"frequency_cm-1": 467, "symmetry": "Bg", "allowed_in": "Raman", "gruneisen_parameter": 0.19, "slope_cm-1_per_GPa": 5.0, "kinetic_energy_and_motion": "O 87%; bends SO₄ groups"}, {"frequency_cm-1": 468, "symmetry": "Bu", "allowed_in": "infrared", "gruneisen_parameter": 0.09, "slope_cm-1_per_GPa": 2.4, "kinetic_energy_and_motion": "Cr 68%, O 27%"}, {"frequency_cm-1": 520, "symmetry": "Ag", "allowed_in": "Raman", "gruneisen_parameter": 0.05, "slope_cm-1_per_GPa": 1.6, "kinetic_energy_and_motion": "O 97%; bends SO₄ groups"}, {"frequency_cm-1": 525, "symmetry": "Bu", "allowed_in": "infrared", "gruneisen_parameter": 0.13, "slope_cm-1_per_GPa": 3.9, "kinetic_energy_and_motion": "O 84%; bends SO₄ groups"}, {"frequency_cm-1": 556, "symmetry": "Bu", "allowed_in": "infrared", "gruneisen_parameter": 0.12, "slope_cm-1_per_GPa": 3.8, "kinetic_energy_and_motion": "O 84%; bends SO₄ groups"}, {"frequency_cm-1": 563, "symmetry": "Ag", "allowed_in": "Raman", "gruneisen_parameter": 0.07, "slope_cm-1_per_GPa": 2.2, "kinetic_energy_and_motion": "O 73%, S 27%; bends SO₄ groups"}, {"frequency_cm-1": 564, "symmetry": "Au", "allowed_in": "infrared", "gruneisen_parameter": 0.1, "slope_cm-1_per_GPa": 3.1, "kinetic_energy_and_motion": "O 85%; bends SO₄ groups"}, {"frequency_cm-1": 654, "symmetry": "Bu", "allowed_in": "infrared", "gruneisen_parameter": 0.04, "slope_cm-1_per_GPa": 1.6, "kinetic_energy_and_motion": "O 57%, S 34%; bends SO₄ groups"}, {"frequency_cm-1": 663, "symmetry": "Ag", "allowed_in": "Raman", "gruneisen_parameter": 0.12, "slope_cm-1_per_GPa": 4.4, "kinetic_energy_and_motion": "O 71%, S 29%; bends SO₄ groups"}, {"frequency_cm-1": 668, "symmetry": "Bg", "allowed_in": "Raman", "gruneisen_parameter": 0.32, "slope_cm-1_per_GPa": 12.1, "kinetic_energy_and_motion": "O 83%, S 17%; stretches Cr–O"}, {"frequency_cm-1": 885, "symmetry": "Au", "allowed_in": "infrared", "gruneisen_parameter": 0.1, "slope_cm-1_per_GPa": 5.2, "kinetic_energy_and_motion": "O 64%, S 33%; stretches S–O antisymmetrically"}, {"frequency_cm-1": 921, "symmetry": "Ag", "allowed_in": "Raman", "gruneisen_parameter": 0.06, "slope_cm-1_per_GPa": 3.3, "kinetic_energy_and_motion": "O 85%; stretches S–O"}, {"frequency_cm-1": 926, "symmetry": "Bu", "allowed_in": "infrared", "gruneisen_parameter": 0.07, "slope_cm-1_per_GPa": 3.6, "kinetic_energy_and_motion": "O 90%; stretches S–O"}, {"frequency_cm-1": 973, "symmetry": "Ag", "allowed_in": "Raman", "gruneisen_parameter": 0.05, "slope_cm-1_per_GPa": 2.8, "kinetic_energy_and_motion": "O 78%, S 22%; stretches S–O antisymmetrically"}, {"frequency_cm-1": 990, "symmetry": "Bu", "allowed_in": "infrared", "gruneisen_parameter": 0.06, "slope_cm-1_per_GPa": 3.3, "kinetic_energy_and_motion": "O 68%, S 30%; stretches S–O antisymmetrically"}, {"frequency_cm-1": 1317, "symmetry": "Ag", "allowed_in": "Raman", "gruneisen_parameter": 0.06, "slope_cm-1_per_GPa": 4.7, "kinetic_energy_and_motion": "O 61%, S 39%; stretches S–O antisymmetrically"}, {"frequency_cm-1": 1323, "symmetry": "Bu", "allowed_in": "infrared", "gruneisen_parameter": 0.07, "slope_cm-1_per_GPa": 5.2, "kinetic_energy_and_motion": "O 61%, S 39%; stretches S–O antisymmetrically"}, {"frequency_cm-1": 1591, "symmetry": "Bg", "allowed_in": "Raman", "gruneisen_parameter": 1.96, "slope_cm-1_per_GPa": 174.9, "kinetic_energy_and_motion": "O 64%, S 36%; stretches S–O antisymmetrically"}], "bulk_modulus_GPa": 18, "percent_change_of_axes_for_1_percent_of_volume": {"a": 0.42, "b": 0.53, "c": 0.04}}, "structure": {"cell": {"a": 9.007, "b": 6.751, "c": 4.52, "beta": 98.8}, "sites": [["Cr", "2a", 0, 0, 0], ["S", "4i", 0.2009, 0, 0.6551], ["O", "4i", 0.1643, 0, 0.3218], ["O", "4i", 0.3586, 0, 0.7458], ["O", "8j", 0.1178, 0.171, 0.7761]], "relaxed_in": "r²SCAN+U+rVV10 (U = 1 eV on Cr)", "starting_structure": "a calculated one from the Alexandria database"}, "ground_state": {"method": "r²SCAN+U+rVV10", "program": "dft", "energy_above_hull_meV_per_atom": 120, "magnetic_order": "ferromagnetic", "kind_of_order_is_decided_in_this_method": false}, "notes_on_the_results": {"notes": ["In frozen waves, with the same functional and other k-points, the mode nearest to the one at 76 cm⁻¹ lies at 92, so that frequency is doubtful.", "In frozen waves, with the same functional and other k-points, the mode nearest to the one at 1591 cm⁻¹ lies at 1324, so that frequency is doubtful.", "If it's really a metal, free electrons largely hide the infrared lines.", "In at least one of the cells the forces are far from proportional to the displacements, so these figures are rough.", "Its harmonic spectrum, by frozen waves, has a mode of 1402i cm⁻¹ at the zone-boundary point q = (1, 0, 0), so the crystal may distort at 0 K, and all of this is for the undistorted structure. With a Hubbard U, so large an imaginary mode, beside unusually noisy force constants, probably means that the electrons' calculated state is itself unstable, or nearly so, to an order of charges or orbitals that its cell or symmetry leaves out. It then doesn't show that the real crystal distorts. The numbers here are for that same state, and may be far off. r²SCAN can invent an imaginary mode in a magnetic metal: in our test it gave a stable ferromagnet (hcp Co) a large one, in two programs.", "The remaining notes are on the crystal's structure and ground state.", "The crystal's relaxation moved far from the starting structure.", "The magnetic order is undecided, since the lowest states are too close to rank with confidence.", "The crystal comes out as a metal with its U, which suits insulators: a U favours moments, and an order of charges or orbitals that would open a gap can be missed."]}, "run_times": {"this_property": ["r²SCAN+U+rVV10 relaxation in a fixed cell, 9 runs (11 atoms, 720 k-points, spin-polarised): from 27 s (2 steps) to 61 s (6 steps) on 16 vCPUs (AMD EPYC), summing to 5.9 min.", "r²SCAN+U+rVV10 finite-difference Γ-point phonons with their ground state, 3 runs (11 atoms, 720 k-points, spin-polarised): 91 min to 2.3 h each on 16 vCPUs (Intel Xeon), summing to 5.6 h.", "Together these used 91 vCPU-hours."]}}